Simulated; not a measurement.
{"formula": "LiPb2BrCl4", "space_group": "C2/m", "property": "Bader charges", "method": {"name": "r²SCAN+rVV10, with Bader's analysis of the density", "program": "our DFT code", "known_error": "In our tests on over 100 crystals, our DFT code's and VASP's mean charges of an element differed by 0.01 e in the median, and by about 0.3 e at most, in perchlorates, where our DFT code's match a calculation with all the electrons."}, "notes": ["Sites are numbered by element in the order of the structure's list, and are given only where an element's atoms differ by 0.05 e or more.", "A Bader charge is not an oxidation state: in a salt it's usually smaller, and in an alloy it also counts how the atoms share the space.", "Our own script averages the atoms' charges, and gives any maximum of the density on a bond between two like atoms of a non-metal or metalloid to those atoms.", "The values leave out spin–orbit coupling.", "The remaining notes are on the crystal's structure and ground state.", "Without spin–orbit coupling, the gap in r²SCAN+rVV10 of a halide of Tl or Pb is typically about 10% too narrow.", "With spin–orbit coupling a gap in r²SCAN+rVV10 is usually too narrow, so it needn't be nearer the real one than the gap without."], "structure": {"cell": {"a": 12.341, "b": 4.041, "c": 8.676, "beta": 113.65}, "sites": [["Li", "2a", 0, 0, 0], ["Pb", "4i", 0.1886, 0, 0.7237], ["Br", "2d", 0, 0.5, 0.5], ["Cl", "4i", 0.1573, 0, 0.3024], ["Cl", "4i", 0.3799, 0, 0.0577]], "relaxed_in": "r²SCAN+rVV10", "starting_structure": "a calculated one from the Alexandria database"}, "values": {"mean_charges_e": {"Li": 0.92, "Pb": 1.31, "Br": -0.62, "Cl": -0.73}, "charges_of_unlike_sites_e": {"Cl1": -0.71, "Cl2": -0.76}, "mean_basin_volumes_Å3": {"Li": 3.9, "Pb": 22.9, "Br": 31.8, "Cl": 29.2}}, "ground_state": {"method": "r²SCAN+rVV10", "program": "our DFT code", "energy_above_hull_meV_per_atom": 34, "magnetic_order": "none"}, "run_times": {"this_property": ["Our DFT code, r²SCAN+rVV10 single point with Bader charges (8 atoms, 216 k-points): 42 s on 4 vCPUs (Intel Xeon)."]}}